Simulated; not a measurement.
{"formula": "TiNi14Zn", "space_group": "P4/mmm", "property": "magnetic ground state among collinear orders", "method": {"name": "r²SCAN", "program": "dft", "known_error": "On metals of V to Ni other than oxides and halides in our tests, it told rightly whether a magnet has a net moment or is an antiferromagnet in 82 of 96, made strong magnets' net moments 14% too large on average, and gave moments to 13 of 22 that have no magnetic order. Its competing phases and elements may have used any of our builds. Put on one zero, their energies agreed within 0.13 meV per atom in nine of ten, but about one magnetic run in fifty ended in another state."}, "notes": ["The moments are spins alone, and a site's is that within a sphere whose radius is about 0.4 of its atom's shortest bond.", "A label such as Ni1 counts that element's sites, in the structure's order.", "Moments that are too large can reverse the polarisation's sign, as they do in iron.", "In our tests r²SCAN made most magnetic metals' net moments too large, a few by over half. A weak moment can be several times too large, and even a large one may not be real."], "caution": "Some of these results are doubtful; see the notes after them.", "values": {"magnetic_order": "ferromagnetic", "kind_of_order_is_decided_in_this_method": true, "net_moment_μB_per_formula_unit": 7.66, "magnetisation_T": 0.51, "site_moments_μB": {"Ti": -0.23, "Ni1": 0.97, "Ni2": 0.82, "Ni3": 0.74, "Ni4": 0.37, "Ni5": 0.6}, "spin_polarisation_at_fermi_level_percent": -72, "list_of_orders": [{"order": "parallel spins", "energy_meV_per_magnetic_atom": 0}, {"order": "spins opposed in all of the Ni5–Ni5 pairs at 3.62 Å (0.6 to 1.0 μB on only 6/7 of the Ni)", "energy_meV_per_magnetic_atom": 10.1}, {"order": "no moments", "energy_meV_per_magnetic_atom": 69}]}, "structure": {"cell": {"a": 4.97, "c": 7.052}, "sites": [["Ti", "1a", 0, 0, 0], ["Ni", "1b", 0, 0, 0.5], ["Ni", "1d", 0.5, 0.5, 0.5], ["Ni", "2e", 0, 0.5, 0.5], ["Ni", "2f", 0, 0.5, 0], ["Ni", "8r", 0.2503, 0.2503, 0.2566], ["Zn", "1c", 0.5, 0.5, 0]], "relaxed_in": "r²SCAN", "starting_structure": "a calculated one from the Alexandria database"}, "ground_state": {"method": "r²SCAN", "program": "dft", "energy_above_hull_meV_per_atom": 38}, "notes_on_the_results": {"notes": ["By their coarse meshes of k-points, the list's energies can be several meV off.", "The polarisation is averaged over about 0.1 eV, and is negative since it favours the minority spin.", "This is the lowest state found from 11 collinear starts. The list's distances and energies, per magnetic atom, are from rougher runs with fewer k-points, on the structure relaxed from parallel spins. With the two compared states relaxed and with the full k-points, the best other state lies 10.0 meV per magnetic atom higher. The atoms that count as magnetic here are 6/7 of the Ni."]}}